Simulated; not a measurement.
{"formula": "FeNi5Ir2", "space_group": "Pbam", "property": "Mössbauer parameters", "of": {"nucleus": "193Ir"}, "method": {"name": "r²SCAN", "program": "dft", "known_error": "These runs use the DFT code's usual PAW data, as the ground state did."}, "notes": ["The hyperfine field rests on the calculated magnetic order, leaves out its orbital and dipolar parts, which can be as large, and isn't given as a value. It has hardly been tested at this nucleus, and may be several times off.", "Spin–orbit coupling is left out, which can move the gradients at and beside Ir. In our tests it moved some heavy elements' by next to nothing, and Bi's in Bi₂Se₃ by over half.", "The gradients are those of the magnetic state, whose order, uneven filling of the orbitals or slight distortion can give a site a gradient or an asymmetry that the structure's symmetry forbids.", "Where the asymmetry is near 1, the signs and Vzz's axis say little.", "The remaining notes are on the crystal's structure and ground state.", "r²SCAN puts the magnetic metals Cr, Fe and Co too low in energy beside many of their compounds, so one that has been made can seem unstable, most of all where that element is among its competing phases.", "r²SCAN can give a metal moments that are too large, or that the real one lacks, and can choose the wrong order."], "values": {"sites": {"Ir": {"isomer_shift_mm_per_s": 0.69, "quadrupole_splitting_mm_per_s": -0.19, "Vzz_1e21_V_per_m2": -1.13, "asymmetry": 0.81, "Vzz_axis": "at 42° to its shortest bond (to Ni)", "contact_hyperfine_field_T": null}}}, "structure": {"cell": {"a": 5.128, "b": 10.284, "c": 3.58}, "sites": [["Fe", "2a", 0, 0, 0], ["Ni", "2c", 0, 0.5, 0], ["Ni", "4g", 0.0095, 0.2478, 0], ["Ni", "4h", 0.2425, 0.6256, 0.5], ["Ir", "4h", 0.2461, 0.8741, 0.5]], "relaxed_in": "r²SCAN", "starting_structure": "a calculated one from the Alexandria database"}, "ground_state": {"method": "r²SCAN", "program": "dft", "energy_above_hull_meV_per_atom": 50, "magnetic_order": "ferromagnetic"}, "notes_on_the_results": {"notes": ["The parameters are for atoms at rest. Velocities are for the γ ray of 73 keV. The splitting has the sign of eQVzz, for the ground level's tabulated quadrupole moment Q of +751 mb (Stone, IAEA, INDC(NDS)-0833, 2021).", "At Ir, a coarser mesh of k-points changes the quadrupole splitting by 0.01 mm/s.", "At Ir the calculation gives a contact hyperfine field of −80.1 T, counted as positive along the crystal's net spin moment.", "By Löwdin's projections in the DFT code, Ir's d orbitals hold 8.16 electrons, and dxy + dx²−y² − (dxz + dyz)/2 − dz² is +0.01, with z along the axis of Vzz. These counts move charge from anions to cations, so they compare only between sites with like neighbours, and to about 0.03 electron. A positive imbalance makes Vzz more positive, but uneven p orbitals, which aren't counted, often outweigh it.", "The isomer shift is against Ir metal, from the density at the nucleus by a straight line that is fitted to the measured shifts of 7 sites. So few sites make the known error itself unsure, and five of them are complex ions, which we calculated in salts of our own choice."]}, "run_times": {"this_property": ["r²SCAN single point with electric field gradients (16 atoms, 1,000 k-points, spin-polarised): 2.8 min on 16 vCPUs (Intel Xeon).", "r²SCAN single point with electric field gradients on a coarser k-mesh as a check (16 atoms, 448 k-points, spin-polarised): 81 s on 16 vCPUs (Intel Xeon).", "r²SCAN single point (16 atoms, 448 k-points, spin-polarised): 2.5 min on 16 vCPUs (Intel Xeon).", "Together these used 1.8 vCPU-hours."]}}